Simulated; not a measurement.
{"formula": "Zr0.75Mg0.25", "space_group": "P6_3/mmc", "property": "random alloy", "of": {"alloy": "Zr1-xMgx", "x": 0.25}, "method": {"name": "r²SCAN on a special quasirandom cell of 60 atoms, at 0 K and without the entropy of mixing", "program": "The DFT code, and icet 4.0 for the arrangement", "known_error": "In our tests on six alloys of two metals, the mixing energy missed the measured or fitted one by 17 meV per atom on average, and by 48 in Cu–Au."}, "notes": ["Neither end member was found to have moments, and the cell was calculated without spin.", "The distances are means over each shared site's 12 nearest atoms.", "The formation energy is relative to hcp Mg and ω-Zr (lower in r²SCAN than its usual form)."], "values": {"mixing_energy_meV_per_atom": 38.7, "interaction_parameter_eV_per_shared_site": 0.206, "formation_energy_eV_per_atom": 0.048, "density_g_per_cm3": 5.38, "volume_Å3_per_atom": 23.0, "volume_above_vegards_law_percent": -1.1, "mean_nearest_neighbour_distances_Å": {"Zr–Zr": 3.19, "Zr–Mg": 3.21, "Mg–Mg": 3.14}}, "structure": {"cell": {"a": 3.211, "c": 5.152}, "sites": [[{"Zr": 0.75, "Mg": 0.25}, "2c", "1/3", "2/3", 0.25]], "relaxed_in": "r²SCAN", "starting_structure": "one between the relaxed Zr and Mg, both begun in the structure of Zr, which is a measured one from the Crystallography Open Database"}, "ground_state": {"method": "r²SCAN", "program": "dft", "energy_above_hull_meV_per_atom": 59}, "notes_on_the_results": {"notes": ["Among measured and predicted phases the hull is of MgZr (P4/nmm) and Zr in its lowest form, and lies 20 meV per atom below the end members in this structure, from which the mixing energy is taken.", "The mixing energy takes the end members on the cell's own k-points, and would be 38.6 meV per atom with them on their usual meshes. In our tests on small cells of metals, the k-points left errors of up to 4 meV per atom in the mixing energy.", "The structure is the supercell's average, in Zr's symmetry, and the atoms lie up to 0.19 Å from its sites. A learned potential took the relaxation's first steps, and DFT finished it.", "Another structure of this formula, one from Alexandria in space group P4/mmm, lies 24 meV per atom below the crystal. That structure has a formation energy of 0.023 eV per atom and 23.2 Å³ per atom, and is listed with 4 atoms in its primitive cell. On its own mesh of k-points, that structure's gap is zero in r²SCAN."]}, "run_times": {"this_property": ["r²SCAN single point, 7 runs (2 atoms): from 2 s (245 k-points, spin-polarised) to 26 s (2,160 k-points) on 4 vCPUs, summing to 80 s.", "r²SCAN single point (60 atoms, 72 k-points): 5.8 min on 16 vCPUs (AMD EPYC).", "r²SCAN relaxation, 6 runs (2 atoms): from 3 s (1,008 k-points, 3 steps) to 39 s (5,200 k-points, 4 steps) on 4 vCPUs, summing to 94 s.", "r²SCAN relaxation (60 atoms, 48 k-points, 5 steps): 15 min on 16 vCPUs (AMD EPYC).", "r²SCAN single point with band energies, 2 runs (2 atoms, 1,152 k-points): 5 s (bands at 326 k-points) and 5 s (bands at 356 k-points) on 4 vCPUs (AMD EPYC).", "The learned potential PET-MAD, first guess at the structure, which DFT may not use (2 atoms): 10 s on 4 vCPUs (AMD EPYC).", "The learned potential PET-MAD, relaxations of the shaken end members, with the choice of their supercell (60 atoms): 28 s on 4 vCPUs (AMD EPYC).", "icet and the learned potential PET-MAD, search for a special quasirandom structure, and its relaxation to start DFT from (60 atoms): 42 s on 4 vCPUs (AMD EPYC).", "Together these used 5.7 vCPU-hours.", "Its runs, timed or not, include those on its pure end members."]}}